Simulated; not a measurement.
{"formula": "Y2CoGe2", "space_group": "C2/m", "property": "magnetic moments under pressure", "method": {"name": "r²SCAN, from cells of slightly less and more volume with the shape and atoms relaxed, at 0 K", "program": "dft", "known_error": "In our tests of r²SCAN on three strongly magnetic metals, the net moment's fall with pressure was within 12% of the measured one in two of them, but three times too small in YFe₂, and in 29 crystals whose d ln m/d ln V was 1 or more, another meta-GGA found no magnetic order in half, and typically differed by a factor of two in the rest."}, "notes": ["The remaining notes are on the crystal's structure and ground state.", "r²SCAN puts the magnetic metals Cr, Fe and Co too low in energy beside many of their compounds, so one that has been made can seem unstable, most of all where that element is among its competing phases.", "r²SCAN can give a metal moments that are too large, or that the real one lacks, and can choose the wrong order."], "values": {"log_moment_slope_with_log_volume": 1.78, "hydrostatic_bulk_modulus_GPa": 92.0}, "structure": {"cell": {"a": 10.502, "b": 4.217, "c": 10.232, "beta": 118.97}, "sites": [["Y", "4i", 0.0044, 0, 0.3311], ["Y", "4i", 0.1856, 0, 0.1035], ["Co", "4i", 0.2738, 0, 0.6287], ["Ge", "4i", 0.3468, 0, 0.431], ["Ge", "4i", 0.4908, 0, 0.1277]], "relaxed_in": "r²SCAN", "starting_structure": "a calculated one, made by putting other elements into a structure from the Materials Project or the Crystallography Open Database and relaxing it with the learned potential PET-OMat"}, "ground_state": {"method": "r²SCAN", "program": "dft", "energy_above_hull_meV_per_atom": 16, "magnetic_order": "ferromagnetic"}, "notes_on_the_results": {"notes": ["With 2% less and more volume (steps of 0.02 in ln V), and the shape and atoms relaxed, in the same magnetic order, the pressure changes by +1.93 and −1.75 GPa, which is a bulk modulus of 92.0 GPa. Each 1% of volume changes a by 0.37%, b by 0.27% and c by 0.38%, and the angles too.", "The integral of the spin density's size, which is 0.42 μB per atom, changes by −3.42% when squeezed and by +3.70% when stretched, so d ln m/d ln V is 1.78. The net moment changes by −0.024 and +0.026 μB per formula unit."]}, "run_times": {"this_property": ["r²SCAN relaxation in a fixed cell, 9 runs (10 atoms, 480 k-points, spin-polarised): from 46 s (2 steps) to 86 s (5 steps) on 16 vCPUs (AMD EPYC), summing to 9.5 min."]}}